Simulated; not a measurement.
{"formula": "SrNiSn", "space_group": "C2/m", "property": "electric field gradients and quadrupole couplings", "method": {"name": "r²SCAN", "program": "our DFT code", "known_error": "In our tests on 74 crystals, 83 quadrupole couplings of various elements lay typically 10% from the measured ones, and within 25% four times in five, though small ones can be far off."}, "notes": ["The gradients are for atoms at rest. Vzz is the tensor's principal value of largest size. A coupling is the size of eQVzz/h, for the isotope's tabulated quadrupole moment Q (Stone, IAEA, INDC(NDS)-0833, 2021).", "Spin–orbit coupling is left out, which can move the gradients at and beside Sn. In our tests it moved some heavy elements' by next to nothing, and Bi's in Bi₂Se₃ by over half.", "The gradient at Ni is less sure than the known error says. In our repeats of gradients over 0.3 × 10²¹ V/m² that passed our other checks, our DFT code's and VASP's sizes differed by over a quarter at 17 of 48 sites of Ni and 12 of 44 of Ir, against 4% of all others."], "caution": "Some of these results are doubtful; see the notes after them.", "structure": {"cell": {"a": 12.326, "b": 4.4, "c": 5.682, "beta": 101.77}, "sites": [["Sr", "4i", 0.1153, 0, 0.3189], ["Ni", "4i", 0.2075, 0, 0.8871], ["Sn", "4i", 0.3912, 0, 0.1813]], "relaxed_in": "r²SCAN", "starting_structure": "a calculated one from the Open Quantum Materials Database"}, "values": {"sites": {"Sr": {"Vzz_1e21_V_per_m2": -3.67, "asymmetry": 0.09, "isotope": "87Sr", "quadrupole_coupling_size_MHz": 27.0, "highest_NQR_line_MHz": 4.5}, "Ni": {"Vzz_1e21_V_per_m2": -3.1, "asymmetry": 0.85, "Vzz_axis": "along b", "isotope": "61Ni", "quadrupole_coupling_size_MHz": 12.1, "highest_NQR_line_MHz": 6.75}, "Sn": {"Vzz_1e21_V_per_m2": 17.6, "asymmetry": 0.88}}}, "ground_state": {"method": "r²SCAN", "program": "our DFT code", "energy_above_hull_meV_per_atom": 50, "magnetic_order": "none"}, "notes_on_the_results": {"notes": ["By Löwdin's projections, Ni's d orbitals hold 8.95 electrons, and dxy + dx²−y² − (dxz + dyz)/2 − dz² is +0.11, with z along the axis of Vzz. These counts move charge from anions to cations, so they compare only between sites with like neighbours, and to about 0.03 electron. A positive imbalance makes Vzz more positive, but uneven p orbitals, which aren't counted, often outweigh it.", "At Sr and Sn, a coarser mesh of k-points may change the gradient by up to a quarter, or by 0.04 × 10²¹ V/m² where it is small.", "Where the asymmetry is near 1, Vzz's sign and axis say little.", "The remaining notes are on the crystal's structure and ground state.", "Another structure of this formula, one from OQMD in space group P2_1/c, lies 10 meV per atom below the crystal."]}, "run_times": {"this_property": ["Our DFT code, r²SCAN single point with electric field gradients, 2 runs (6 atoms): 16 s (1,200 k-points) and 36 s (2,880 k-points) on 16 vCPUs (AMD EPYC).", "Our DFT code, r²SCAN single point (6 atoms, 672 k-points): 43 s on 4 vCPUs (AMD EPYC).", "Together these used 17 vCPU-minutes."]}}